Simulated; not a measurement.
{"formula": "CeTe3", "space_group": "Cmcm", "property": "a calculation that gave no result", "of": {"calculation": "small strains"}, "method": {"name": "small strains, for the crystal as relaxed in r²SCAN+rVV10", "program": "The DFT code for the ground state"}, "notes": ["The remaining notes are on the crystal's structure and ground state.", "r²SCAN leaves the 4f electron of trivalent Ce at the Fermi level, which can make an insulator a metal. A partly filled 4f shell has several states in r²SCAN, and a calculation can end in one that is up to 0.1 eV per atom above the lowest.", "r²SCAN+rVV10 can give a metal moments that are too large, or that the real one lacks, and can choose the wrong order."], "caution": "The crystal's structure or ground state is in some doubt; see the notes after the results.", "structure": {"cell": {"a": 4.421, "b": 25.991, "c": 4.361}, "sites": [["Ce", "4c", 0, 0.1688, 0.25], ["Te", "4c", 0, 0.2957, 0.25], ["Te", "4c", 0, 0.5719, 0.25], ["Te", "4c", 0, 0.9285, 0.25]], "relaxed_in": "r²SCAN+rVV10", "starting_structure": "a calculated one from the Materials Project"}, "ground_state": {"method": "r²SCAN+rVV10", "program": "dft", "energy_above_hull_meV_per_atom": 23, "magnetic_order": "ferromagnetic", "kind_of_order_is_decided_in_this_method": false}, "notes_on_the_results": {"notes": ["A strained cell's electrons did not reach self-consistency.", "The remaining notes are on the crystal's structure and ground state.", "The crystal lies 23 meV per atom above another structure of this formula, one from the Materials Project in space group Cmcm, which starts out like this one and relaxes to a lower minimum.", "The magnetic order is undecided, since the lowest states are too close to rank with confidence.", "The magnetic order is in doubt, since the runs that ranked the orders may have filled the orbitals differently.", "An earlier run with moments ended about 25 meV per atom below the ground state that is given, in a state of the electrons that the final runs didn't find again. So the crystal's energy is probably too high by about that, and the differences between its magnetic orders are in doubt."]}, "run_times": {"this_calculation": ["r²SCAN+rVV10 relaxation in a fixed cell for the elastic constants, with its SCF unconverged, 6 runs (8 atoms, 14×14×14 k-mesh, spin-polarised): 29 to 62 min each on 16 vCPUs (AMD EPYC), summing to 4.1 h.", "r²SCAN+rVV10 relaxation in a fixed cell for the elastic constants, 5 runs (8 atoms, 14×14×14 k-mesh, spin-polarised): from 30 min (5 steps) to 42 min (6 steps) on 16 vCPUs (AMD EPYC), summing to 3.1 h.", "Together these used 115 vCPU-hours."]}}